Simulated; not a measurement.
{"formula": "Ca3Al2Si3O12", "space_group": "Ia-3d", "property": "point defect", "of": {"defect": "Mn on Al's site"}, "method": {"name": "r²SCAN supercell at one k-point, searched from several starting structures in PBEsol, corrected for its size, and set against HSE06's band edges", "program": "VASP 6.6.1, with our DFT code for the band edges and the permittivity, and pydefect 0.10.1 for the correction", "known_error": "Twenty-nine levels of Ti to Cu, nearly all in tetrahedral semiconductors, were 0.2 eV from measured ones on average, but both in gaps of over 3.5 eV were 0.8 too high; formation energies were 0.5 eV off for Schottky and Frenkel pairs, nearly all in halides, and a like calculation of neutral oxygen vacancies was 0.8 eV off."}, "notes": ["Where Mn has a partly filled d or f shell, its levels are less sure, since r²SCAN misplaces such a shell.", "The remaining notes are on the crystal's structure and ground state.", "The gap in r²SCAN is typically 20 to 30% too narrow, by our tests."], "caution": "Some of these results are doubtful; see the notes after them.", "values": {"host_band_gap_eV": 7.07, "stable_charges": [1, 0, -1], "transition_levels": [{"charges": "+1/0", "above_valence_band_eV": 2.82, "below_conduction_band_eV": 4.25}, {"charges": "0/-1", "above_valence_band_eV": 3.99, "below_conduction_band_eV": 3.08}], "formation_energy_with_fermi_level_at_valence_band_top_eV": {"+1": -2.61, "0": 0.21, "-1": 4.2, "-2": 11.65}, "formation_energy_with_fermi_level_in_mid_gap_eV": 0.21, "growth_for_these_energies": {"favours_the_defect": "most", "chemical_potentials_from_elements_at_0_K_eV": {"Mn": -1.89, "Al": -5.21}, "in_equilibrium_with": ["solid CaSiO₃ from the Materials Project", "solid CaMn₆SiO₁₂ from the Materials Project"]}, "unpaired_electrons": {"+1": 3, "0": 4, "-1": 5}, "capture_of_a_carrier": {"charge_before": -1, "captures": "hole", "zero_phonon_line_eV": 3.99, "relaxation_energy_eV": 1.35, "mean_phonon_energy_meV": 77, "huang_rhys_factor": 17.6, "classical_barrier_to_nonradiative_capture_eV": 1.29, "emission_peak_if_radiative_eV": 2.64, "emission_width_at_300_K_eV": 0.8}}, "structure": {"cell": {"a": 11.846}, "sites": [["Ca", "24c", 0.125, 0, 0.25], ["Al", "16a", 0, 0, 0], ["Si", "24d", 0.375, 0, 0.25], ["O", "96h", 0.0383, 0.0451, 0.6512]], "relaxed_in": "r²SCAN", "starting_structure": "a measured one from the Crystallography Open Database"}, "ground_state": {"method": "r²SCAN", "program": "our DFT code", "energy_above_hull_meV_per_atom": 0, "magnetic_order": "none"}, "notes_on_the_results": {"notes": ["Charges from +4 to −2 were calculated, in a supercell of 80 atoms whose images lie 10.3 Å apart. There, at one mean-value k-point, away from Γ, VASP relaxed 35 defect structures with PBEsol, and then, with r²SCAN, the best at each charge that the defect held. A relaxation stops, often at its first step in the second functional, once it is predicted to gain under 4 meV more in the first or 8 meV in the second, and that gain is counted. One that runs out of steps may have up to 50 meV left. The size correction (after Kumagai and Oba) uses a static permittivity of 8.6.", "Aligned by the mean electrostatic potential, HSE06's valence-band top lies 0.86 eV below r²SCAN's, and its conduction-band bottom 0.33 eV above r²SCAN's, whose gap is 5.87 eV with the supercell's settings. Unless it is said below, a deep level stays put while those edges move, so its depth changes by that edge's shift.", "At a charge of +1, with three unpaired electrons and 96% of the atoms' spin on one Mn, it has 6 O at 1.91 Å, where Al had 6 O at 1.92 Å. At a charge of 0, with four unpaired electrons and 94% of the atoms' spin on one Mn, it has 6 O at 1.93 to 2.06 Å, where Al had 6 O at 1.92 Å. At a charge of −1, with five unpaired electrons and 95% of the atoms' spin on one Mn, it has 6 O at 2.11 Å, where Al had 6 O at 1.92 Å.", "At a charge of −1 the defect can capture a hole from the valence-band top, which frees 3.99 eV. The atoms then move, by 1.7 amu^½ Å in mass-weighted distance, and give 1.35 eV to phonons, so the emission peaks at 2.64 eV. Of that relaxation, 0.43 eV is the correction for the cell's size, mostly for the ions' polarisation beyond it. The motion and its forces are only those within the cell. By the forces that set off that motion, the phonons' mean energy is 77 meV, and so the Huang–Rhys factor is 18. That makes the band 0.76 eV wide at half its height in the cold, and 0.80 eV at 300 K. The two states' parabolas cross 1.3 eV up, which is the classical barrier to capture without light. Any error in HSE06's gap passes into these energies. Stiff modes rule the phonons' mean energy, so the Huang–Rhys factor is a lower bound. This isn't the light of a transition within Mn's own d or f shells, which wasn't calculated. The hole is taken from its band's edge, though by this method it first traps itself in this crystal, by 0.77 eV, which would lower the zero-phonon line by as much. In our tests in GaN, this method's emission peaks were 0.15 to 0.9 eV too low.", "These numbers aren't settled, and are only for information. With the Fermi level at the valence-band top, the formation energy came out at −0.58 eV at a charge of +4.", "O₂ is taken as no richer than at 1000 K and 1 bar, and all else is at 0 K. With the Fermi level less than 2.61 eV above the valence-band top, or less than 2.87 eV below the conduction-band bottom, its energy is below zero, so it would form until it had pushed the Fermi level back.", "Only the nearest neighbours are listed, so longer bonds may be left out. HSE06 often makes so wide a gap too narrow, by a few tenths of an eV or, in the widest, by over 2 eV, so levels may lie further from one edge or both than is given, and one just inside the true gap may be missed. The edges' error also passes into the formation energies of charged states, and of those with a shallow or localised carrier."]}, "run_times": {"this_property": ["Our DFT code, r²SCAN single point (80 atoms, 3×3×3 k-mesh): 8 s on 16 vCPUs (AMD EPYC).", "Our DFT code, HSE06 single point (80 atoms, 2×2×2 k-mesh): 2.9 min on 16 vCPUs (AMD EPYC).", "Our DFT code, r²SCAN single point with band energies (80 atoms, 3×3×3 k-mesh, bands at 4 k-points): 12 s on 16 vCPUs (AMD EPYC).", "Our DFT code, r²SCAN DFPT Γ-point phonons, permittivity and Born charges with their ground state (80 atoms, 3×3×3 k-mesh, further k-points of its own for the field's response): 9.0 min on 16 vCPUs (Intel Xeon).", "pydefect, finite-size charge corrections, 36 runs: 2 to 4 s each on 4 vCPUs (AMD EPYC), summing to 97 s.", "Its runs, timed or not, include those on the perfect crystal, and any on an element, but not those behind its hull of competing phases."]}}